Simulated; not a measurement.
{"formula": "Zr2SeS3", "space_group": "C2/m", "property": "Seebeck coefficient against doping and temperature", "of": {"carriers": "holes"}, "method": {"name": "Boltzmann equation at a constant relaxation time, on r²SCAN's bands with spin–orbit coupling and without rVV10", "program": "The DFT code and BoltzTraP2 26.3.1", "known_error": "In our tests on 18 doped crystals with gaps under 1 eV in r²SCAN, it missed 76 measured coefficients by 24 μV/K in the median, and nine in ten by under 100. Our checks add no k-points between the lines that a note describes, so a value can occasionally be off by several times what they show, above all where many bands cross near an edge, as in a supercell."}, "notes": ["Each mass is that of one parabolic band with as many holes and the same conductivity or Seebeck coefficient. Those are of the holes alone, and count the undoped crystal's own among them.", "The values without an axis are for grains of all orientations side by side. In so low a symmetry the axes are the conductivity's principal ones, which are found anew at each doping and temperature.", "While one sign of carrier conducts, the coefficient depends on how the relaxation time changes with energy, and not on its length. The second set of values has scattering in proportion to the density of states, which in doped crystals missed measurements by more, nearly always falling short, and sometimes had the wrong sign.", "The highest power factor is sought among the dopings of 10¹⁷ to 10²¹ per cm³ that give the coefficient the carriers' own sign, and leave the Fermi level within 0.5 eV of the gap.", "Doping only moves the Fermi level in the static crystal's bands, which is crude at 10²¹ per cm³. Phonon drag and polarons are left out, and whether the crystal can be so doped or so heated isn't calculated."], "caution": "Some of these results are doubtful; see the notes after them.", "structure": {"cell": {"a": 16.075, "b": 3.707, "c": 12.832, "beta": 130.54}, "sites": [["Zr", "4i", 0.2457, 0, 0.1206], ["Zr", "4i", 0.2528, 0, 0.626], ["Se", "4i", 0.1209, 0, 0.6865], ["S", "4i", 0.1314, 0, 0.1949], ["S", "4i", 0.3677, 0, 0.0549], ["S", "4i", 0.3662, 0, 0.5518]], "relaxed_in": "r²SCAN+rVV10", "starting_structure": "a calculated one from the Alexandria database"}, "values": {"net_doping_per_cm3": [1e+18, 1e+19, 1e+20, 1e+21], "seebeck_coefficient_microvolt_per_K": {"300 K": [492, 305, 170, 45], "600 K": [638, 443, 256, 91], "900 K": [148, 481, 305, 125]}, "seebeck_coefficient_with_scattering_by_density_of_states_microvolt_per_K": {"300 K": [378, 187, 43, 28], "600 K": [517, 322, 148, 56], "900 K": [155, 389, 217, 83]}, "seebeck_coefficient_by_axis_microvolt_per_K": {"best conducting": {"300 K": [470, 282, 150, 56], "600 K": [632, 437, 255, 107], "900 K": [202, 491, 315, 143]}, "second": {"300 K": [474, 286, 155, 33], "600 K": [629, 436, 259, 71], "900 K": [10, 472, 298, 116]}, "third": {"300 K": [624, 429, 228, 43], "600 K": [661, 463, 256, 85], "900 K": [245, 472, 296, 102]}}, "conductivity_over_relaxation_time_1e18_per_ohm_m_s": {"300 K": [0.047, 0.45, 3.6, 26], "600 K": [0.032, 0.32, 3.0, 24], "900 K": [0.065, 0.27, 2.6, 22]}, "conductivity_over_relaxation_time_by_axis_1e18_per_ohm_m_s": {"best conducting": {"300 K": [0.074, 0.7, 4.9, 33], "600 K": [0.044, 0.44, 4.0, 33], "900 K": [0.085, 0.38, 3.6, 32]}, "second": {"300 K": [0.048, 0.45, 3.3, 25], "600 K": [0.029, 0.29, 2.7, 21], "900 K": [0.065, 0.24, 2.3, 18]}, "third": {"300 K": [0.019, 0.2, 2.6, 19], "600 K": [0.024, 0.24, 2.4, 18], "900 K": [0.046, 0.21, 2.0, 16]}}, "undoped_seebeck_coefficient_microvolt_per_K": {"600 K": -188, "900 K": -166}, "undoped_seebeck_coefficient_with_scattering_by_density_of_states_microvolt_per_K": {"600 K": null, "900 K": -115}, "undoped_seebeck_coefficient_by_axis_microvolt_per_K": {"best conducting": {"600 K": -87, "900 K": -115}, "second": {"600 K": -364, "900 K": -294}, "third": {"600 K": -64, "900 K": -45}}, "undoped_conductivity_over_relaxation_time_1e18_per_ohm_m_s": {"600 K": 0.002, "900 K": 0.065}, "undoped_conductivity_over_relaxation_time_by_axis_1e18_per_ohm_m_s": {"best conducting": {"600 K": 0.0024, "900 K": 0.08}, "second": {"600 K": 0.0023, "900 K": 0.072}, "third": {"600 K": 0.0013, "900 K": 0.042}}, "undoped_carriers_of_each_sign_per_cm3": {"600 K": 2.5e+16, "900 K": 9.1e+17}, "fermi_level_below_the_valence_band_top_eV": {"300 K": [-0.07, -0.01, 0.06, 0.21], "600 K": [-0.24, -0.12, 0.01, 0.19], "900 K": [-0.39, -0.24, -0.06, 0.17]}, "conductivity_mass_in_electron_masses": {"300 K": [0.6, 0.63, 0.78, 1.1], "600 K": [0.87, 0.88, 0.93, 1.2], "900 K": [1.0, 1.0, 1.1, 1.3]}, "seebeck_mass_in_electron_masses": {"300 K": [0.99, 1.1, 1.6, 1.5], "600 K": [1.6, 1.6, 1.7, 1.6], "900 K": [1.6, 1.6, 1.6, 1.6]}, "highest_power_factor_over_relaxation_time_1e10_W_per_m_K2_s": {"300 K": 13, "600 K": 26, "900 K": 37}, "doping_at_that_power_factor_per_cm3": {"300 K": 3e+20, "600 K": 4e+20, "900 K": 5e+20}, "seebeck_coefficient_at_that_power_factor_microvolt_per_K": {"300 K": 122, "600 K": 160, "900 K": 170}, "gap_of_these_bands_eV": 0.87}, "ground_state": {"method": "r²SCAN+rVV10", "program": "dft", "energy_above_hull_meV_per_atom": 10, "magnetic_order": "none"}, "notes_on_the_results": {"notes": ["The undoped crystal's own electrons and holes change the coefficient by 10 μV/K or more up to 10¹⁹ per cm³ at 900 K, and the second set's often at heavier doping and lower temperature too. Those values hang on the gap, and on giving electrons and holes the same relaxation time. r²SCAN usually makes a gap too narrow. HSE06 gives these bands a gap of 1.26 eV.", "The bands have a gap of 0.87 eV, against a gap of 0.94 eV without spin–orbit coupling.", "Within 0.3 eV of their top, the valence bands have maxima at Γ (one valley), at Γ (one valley, 0.08 eV lower), at a point near k = (0.44, 0, 0.26) (2 valleys, 0.25 eV lower) and at Γ (one valley, 0.30 eV lower). Here k is in the reciprocal axes of the conventional cell. Valleys with a barrier of under 15 meV between them count as one. Where two bands cross, the interpolation can make the crossing look like a valley.", "The sums count the calculated bands' states within 1.2 eV of the band edges, with BoltzTraP2's limit on the Fermi function's argument (fd._FD_XMAX) set to 60. For the second set, our script finds the mean squared velocity at each energy in bins of 0.005 meV, on up to eight randomly shifted k-meshes.", "BoltzTraP2 interpolated the bands from 1,191 k-points that symmetry leaves distinct, and misses further points near the edges by about 1 meV. The crystal's lattice planes lie up to 9.8 Å apart, so each k-point near a band edge was put on a line of 12 across the zone, at right angles to those planes. As a check, the sums were repeated with lines of half as many, and with a Fourier series that is smoother from one line to the next, each time with other random shifts. That changes the given tables of Seebeck coefficients and conductivities by 3% or less, with a coefficient's size taken as at least 86 μV/K and at most 500. Any that it changes by over 5%, or doesn't give, is null, as is an axis's coefficient wherever its conductivity is. So is any mass or power factor that rests on one, or itself changes by over 10%, or whose best doping isn't settled.", "The undoped values hang on the gap, and the coefficient above all on the assumption that electrons and holes have the same relaxation time. At 600 K they hold only for a perfect crystal, since a real one's defects can outnumber so few carriers. At 300 K so few carriers cross the gap that they aren't given.", "The remaining notes are on the crystal's structure and ground state.", "At its size, the gap in r²SCAN+rVV10 is typically 20 to 40% too narrow, by our tests, and can be under half the real one."]}, "run_times": {"this_property": ["r²SCAN single point, 2 runs (12 atoms): 14 s (36 k-points) and 24 s (135 k-points) on 4 vCPUs (AMD EPYC).", "r²SCAN single point with band energies, 2 runs (12 atoms, 80 k-points): 9 s (bands at 69 k-points) and 15 s (bands at 157 k-points) on 16 vCPUs (AMD EPYC).", "r²SCAN+SOC single point with band energies, 3 runs (12 atoms, 81 k-points): from 27 s (bands at 40 k-points) to 69 s (bands at 263 k-points) on 16 vCPUs (AMD EPYC), summing to 2.6 min.", "r²SCAN+SOC single point with band energies, 3 runs (12 atoms, 81 k-points): from 72 s (bands at 245 k-points) to 3.1 min (bands at 244 k-points) on 16 vCPUs (Intel Xeon), summing to 5.8 min.", "BoltzTraP2, band interpolation and Boltzmann transport, 3 runs (12 atoms, 12 bands): from 12 s to 12 s (both of those: 1,191 irreducible k-points) on 4 vCPUs (AMD EPYC), summing to 36 s.", "BoltzTraP2, band interpolation and search for valleys (12 atoms, 12 bands, 464 irreducible k-points): 4 s on 4 vCPUs (AMD EPYC).", "Together these used 2.4 vCPU-hours."]}}